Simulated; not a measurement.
{"formula": "Sr3Zn3Al", "space_group": "C2/m", "property": "relaxed structure and formation energy", "method": {"name": "r²SCAN", "program": "dft", "known_error": "On alloys and other crystals with few anions or none in our tests, it missed measured formation enthalpies by 0.05 eV per atom and volumes by 1.5% on average. Its competing phases and elements may have used one too. Put on one zero, their energies agreed within 0.13 meV per atom in nine of ten, but about one magnetic run in fifty ended in another state."}, "notes": ["A learned potential took the relaxation's first steps, and DFT finished it. No distortion of lower symmetry was looked for, except any that an order of spins or orbitals brings, so the crystal may be unstable against one.", "The hull is built from a list of measured and predicted phases of these elements, in the same method. Most of those were relaxed by a learned potential and then loosely by DFT, which in a few left the potential's cell as it was.", "The states at the Fermi level are averaged over about 0.1 eV.", "A label such as Sr1 counts that element's sites, in the structure's order.", "The formation energy is relative to fcc Sr (ferromagnetic in r²SCAN, unlike the real metal; the moments lower that metal by about 8 meV per Sr atom), hcp Zn and fcc Al.", "Our list of phases has no other structure of this formula, so none was compared."], "caution": "Some of these results are doubtful; see the notes after them.", "values": {"formation_energy_eV_per_atom": -0.228, "energy_above_hull_meV_per_atom": 13, "cohesive_energy_eV_per_atom": 2.14, "band_gap_eV": 0.0, "states_at_fermi_level_per_eV_per_atom": 0.64, "unenhanced_sommerfeld_coefficient_mJ_per_K2_per_mol_of_atoms": 1.5, "density_g_per_cm3": 4.08, "volume_Å3_per_atom": 28.26, "magnetic_order": "ferromagnetic", "kind_of_order_is_decided_in_this_method": false, "net_moment_μB_per_formula_unit": 0.29, "dimensions_of_bonding": 3, "is_polar": false, "nearest_neighbours_Å": {"Zn–Zn": 2.61, "Zn–Al": 2.65, "Sr–Zn": 3.24}, "neighbours": {"Sr1": "7 Zn at 3.24 to 3.53 Å, 4 Al (2 at 3.32, 1 at 3.35 and 1 at 3.39 Å) and 3 Sr (1 at 3.86 and 2 at 4.00 Å)", "Sr2": "7 Zn at 3.25 to 3.49 Å and 6 Sr at 4.01 to 4.12 Å", "Sr3": "6 Zn at 3.25 to 3.49 Å, 2 Al at 3.53 Å and 6 Sr at 4.00 to 4.13 Å", "Zn1": "3 Al (2 at 2.67 and 1 at 2.90 Å), 1 Zn at 3.02 Å and 6 Sr at 3.24 to 3.53 Å", "Zn2": "2 Zn at 2.61 and 2.65 Å (125° apart) and 7 Sr (2 at 3.25, 4 at 3.45 and 1 at 3.49 Å)", "Zn3": "1 Zn at 2.61 Å, 1 Al at 2.65 Å (Zn–Zn–Al 127°) and 7 Sr at 3.25 to 3.49 Å", "Al": "4 Zn (1 at 2.65, 2 at 2.67 and 1 at 2.90 Å) and 6 Sr at 3.32 to 3.53 Å"}, "shortest_distances_of_other_pairs_Å": {"Al–Al": 3.92}, "lowest_mixture_of_other_formulas": [{"formula": "Sr2Zn2Al", "space_group": "Immm", "share_of_atoms": 0.714, "formation_energy_eV_per_atom": -0.257, "structure_is_from": "Alexandria"}, {"formula": "SrZn", "space_group": "Pnma", "share_of_atoms": 0.286, "formation_energy_eV_per_atom": -0.201, "structure_is_from": "the Materials Project"}], "energy_above_that_mixture_meV_per_atom": 13}, "structure": {"cell": {"a": 11.499, "b": 4.674, "c": 15.745, "beta": 110.76}, "sites": [["Sr", "4i", 0.0384, 0, 0.3901], ["Sr", "4i", 0.104, 0, 0.9212], ["Sr", "4i", 0.2622, 0, 0.2352], ["Zn", "4i", 0.3597, 0, 0.4594], ["Zn", "4i", 0.4074, 0, 0.9204], ["Zn", "4i", 0.4327, 0, 0.7621], ["Al", "4i", 0.2519, 0, 0.6005]], "relaxed_in": "r²SCAN", "before_relaxation": {"source": "a calculated one from the Alexandria database", "space_group": "C2/m", "cell": {"a": 11.65, "b": 4.671, "c": 15.835, "beta": 110.63}, "sites": [["Sr", "4i", 0.035, 0, 0.389], ["Sr", "4i", 0.1042, 0, 0.921], ["Sr", "4i", 0.2587, 0, 0.235], ["Zn", "4i", 0.3592, 0, 0.46], ["Zn", "4i", 0.4053, 0, 0.9203], ["Zn", "4i", 0.4372, 0, 0.7616], ["Al", "4i", 0.2537, 0, 0.599]]}}, "notes_on_the_results": {"notes": ["The magnetic order is undecided, since no order with opposed spins was tried. DFT often gives a metal weak moments that the real one lacks, so this one's may not be real."]}, "run_times": {"relaxation_and_ground_state": ["The learned potential PET-MAD, first guess at the structure, which DFT may not use (14 atoms): 9 s on 4 vCPUs (AMD EPYC).", "r²SCAN single point (14 atoms, 25 k-points, spin-polarised): 29 s on 4 vCPUs (AMD EPYC).", "r²SCAN single point, 5 runs (14 atoms): from 7 s (108 k-points, light settings) to 59 s (288 k-points, spin-polarised) on 16 vCPUs, summing to 2.0 min.", "r²SCAN relaxation (14 atoms, 120 k-points, spin-polarised, 7 steps): 94 s on 16 vCPUs (AMD EPYC).", "r²SCAN single point with band energies (14 atoms, 288 k-points, bands at 178 k-points, spin-polarised): 95 s on 16 vCPUs (AMD EPYC).", "Together these used 85 vCPU-minutes."]}}